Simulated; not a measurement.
{"formula": "Y6Rh5Ga", "space_group": "Immm", "property": "Bader charges", "method": {"name": "r²SCAN, with Bader's analysis of the density", "program": "our DFT code", "known_error": "In our tests on over 100 crystals, our DFT code's and VASP's mean charges of an element differed by 0.01 e in the median, and by about 0.3 e at most, in perchlorates, where our DFT code's match a calculation with all the electrons."}, "notes": ["Sites are numbered by element in the order of the structure's list, and are given only where an element's atoms differ by 0.05 e or more.", "A Bader charge is not an oxidation state: in a salt it's usually smaller, and in an alloy it also counts how the atoms share the space.", "Our own script averages the atoms' charges, and gives any maximum of the density on a bond between two like atoms of a non-metal or metalloid to those atoms.", "Electrons between the atoms, as in an electride, count as an atom's unless the density has a maximum there."], "structure": {"cell": {"a": 4.853, "b": 6.917, "c": 14.61}, "sites": [["Y", "4g", 0, 0.2418, 0], ["Y", "8l", 0, 0.2536, 0.3307], ["Rh", "2b", 0, 0.5, 0.5], ["Rh", "4i", 0, 0, 0.1676], ["Rh", "4j", 0.5, 0, 0.3349], ["Ga", "2c", 0.5, 0.5, 0]], "relaxed_in": "r²SCAN", "starting_structure": "a calculated one from the Alexandria database"}, "values": {"mean_charges_e": {"Y": 1.6, "Rh": -1.7, "Ga": -1.13}, "charges_of_unlike_sites_e": {"Rh1": -1.75, "Rh2": -1.65, "Rh3": -1.71}, "mean_basin_volumes_Å3": {"Y": 14.9, "Rh": 26.3, "Ga": 24.2}}, "ground_state": {"method": "r²SCAN", "program": "our DFT code", "energy_above_hull_meV_per_atom": 42, "magnetic_order": "none"}, "run_times": {"this_property": ["Our DFT code, r²SCAN single point with Bader charges (12 atoms, 432 k-points): 17 s on 16 vCPUs (AMD EPYC)."]}}